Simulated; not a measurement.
{"formula": "Cs3Eu2Cl9", "space_group": "P-3m1", "property": "magnetic ground state among collinear orders", "method": {"name": "r²SCAN+rVV10", "program": "dft", "known_error": "On compounds whose moments are Eu's in our tests, it told rightly whether a magnet has a net moment or is an antiferromagnet in 40 of 65, gave a net moment to 25 of the 51 antiferromagnets, and gave moments to all 6 that have no magnetic order. Its competing phases and elements may have used any of our builds. Put on one zero, their energies agreed within 0.13 meV per atom in nine of ten, but about one magnetic run in fifty ended in another state."}, "notes": ["The moments are spins alone, and a site's is that within a sphere whose radius is about 0.4 of its atom's shortest bond.", "A label such as Cl1 counts that element's sites, in the structure's order.", "r²SCAN puts Eu's filled 4f levels too high, which narrows the gap of a compound of divalent Eu or closes it, and its volume can be 5% too small. It also binds trivalent Eu too weakly, by about 0.6 eV for each Eu atom beyond its usual error, in our test against measurement.", "Beside the open 4f shell of trivalent Ce, Eu or Yb, the gap in r²SCAN+rVV10 usually opens at the 4f levels, and was 4 to 8 times too narrow in our tests on five oxides."], "caution": "Some of these results are doubtful; see the notes after them.", "values": {"magnetic_order": "ferromagnetic", "kind_of_order_is_decided_in_this_method": false, "net_moment_μB_per_formula_unit": 12.0, "magnetisation_T": 0.31, "site_moments_μB": {"Eu": 6.1, "Cl1": -0.04, "Cl2": -0.05}, "list_of_orders": [{"order": "spins opposed in none of the Eu–Eu pairs at 5.52 Å and all at 7.29 Å", "energy_meV_per_magnetic_atom": -0.3}, {"order": "spins opposed in 1/3 of the Eu–Eu pairs at 5.52 Å and 2/3 at 7.29 Å", "energy_meV_per_magnetic_atom": -0.3}, {"order": "spins opposed in 1/3 of the Eu–Eu pairs at 5.52 Å and 1/3 at 7.29 Å", "energy_meV_per_magnetic_atom": -0.2}, {"order": "spins opposed in 2/3 of the Eu–Eu pairs at 5.52 Å and 2/3 at 7.29 Å", "energy_meV_per_magnetic_atom": -0.1}, {"order": "parallel spins", "energy_meV_per_magnetic_atom": 0}, {"order": "spins opposed in all of the Eu–Eu pairs at 5.52 Å and all at 7.29 Å", "energy_meV_per_magnetic_atom": 0.2}]}, "structure": {"cell": {"a": 7.538, "c": 9.242}, "sites": [["Cs", "1a", 0, 0, 0], ["Cs", "2d", "1/3", "2/3", 0.3511], ["Eu", "2d", "1/3", "2/3", 0.8164], ["Cl", "3e", 0.5, 0, 0], ["Cl", "6i", 0.1633, 0.8367, 0.6718]], "relaxed_in": "r²SCAN+rVV10", "starting_structure": "a calculated one, made by putting other elements into a structure from the Materials Project or the Crystallography Open Database and relaxing it with the learned potential PET-OMat"}, "ground_state": {"method": "r²SCAN+rVV10", "program": "dft", "energy_above_hull_meV_per_atom": 32}, "notes_on_the_results": {"notes": ["By their coarse meshes of k-points, the list's energies can be several meV off.", "The lowest orders that were compared lie within 1 meV per magnetic atom of each other, so in this method the crystal would order only below about 10 K, if at all, unless other pairs of spins couple more strongly.", "The crystal's relaxation began in space group P321 with 14 atoms in the primitive cell, and ended within 0.03 Å of the higher symmetry of space group P-3m1.", "Another structure of this formula, one built by analogy with a form of Cs₃Y₂Cl₉, in space group R-3c, lies 16 meV per atom below the crystal.", "Its Eu has a moment of about 6 μB, which marks it as trivalent, or nearly so. The real trivalent ion has no moment in its ground state, since its orbital moment, which is left out here, cancels its spin. r²SCAN+rVV10 also puts its one empty majority-spin 4f level at or just above the Fermi level, which closes any real gap or makes it far too narrow.", "The magnetic order is undecided, since the lowest states are too close to rank with confidence. One of them has opposed spins and no net moment, and the values are for another. The pairs that Cl bridges at over 140° are Eu–Cl–Eu at 5.52 Å (180°).", "No state is clearly lower than this one, of those found from eight collinear starts. The list's distances and energies, per Eu, are from rougher runs with fewer k-points, on the structure relaxed from parallel spins. With the two compared states relaxed and with the full k-points, the best other state lies 0.3 meV per Eu lower. That is so slight that parallel spins are shown by convention. The list leaves out further states, from −0.1 up."]}}